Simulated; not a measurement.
{"property": "how strain changes a hop's barrier", "host": "fcc Ag", "formula": "Ag", "defect": "Nb on a site of Ag paired with a vacancy of Ag", "symbol": "Nb_Ag–v_Ag", "method": "Plane-wave PAW DFT, in a supercell of 108 sites with 4×4×4 k-points, Methfessel–Paxton smearing of 0.2 eV and the defect's own symmetry, at 0 K and without vibrations, dispersion or spin–orbit coupling. The starts are the lowest form and the highest saddle of the lowest path for long-range travel that a search with elastic bands had found in r²SCAN, without strain and with an older build. That path keeps the vacancy within 4.2 Å of the guest. PBEsol relaxed the atoms to 0.005 eV/Å without strain, and to 0.01 at each strain of the series. The saddle, to twice those forces, came from a minimum-mode search on 2×2×2 k-points that tested its curvature and order once but not its ends, and was mostly followed by relaxations across that mode and our own Newton steps along it. r²SCAN and RPBE each moved the atoms again, without strain. Each method has its own lattice and elastic constants, and its cutoff's middle is 390 eV in PBEsol, 450 eV in r²SCAN and 390 eV in RPBE. Each relaxed cell was searched for lower electronic states of that symmetry. A strained one starts from the unstrained structure and magnetic order, so another form may come lower under strain. Dipoles come from the stress less the perfect supercell's, averaged over the defect's own symmetry.", "known_error": "This kind missed its check against measurements. The main methods missed five measured migration volumes, all small and four of them in metals, by 93% of their mean size on average, and one in its sign. PBEsol came within 15% on average of ten activation volumes of diffusion in Cu, Ag, Au and Al, but those are mostly the vacancy's formation. Five interstitials' anisotropies at rest in bcc metals came within 4% on average, though four were measured only as one range. No compound or saddle's anisotropy was checked. The k-mesh suits the barrier and the migration volume, in which its error mostly cancels, but is coarse for each state's own relaxation volume and dipole. ", "definitions": "Strain and stress are positive in tension. The conventional cell's a lies along x and its b in the plane of x and y, and tensors are listed as xx, yy, zz, yz, xz and xy. The elastic dipole is minus the formation energy's slope in the strain, with the atoms' chemical potentials fixed. The relaxation volume is that energy's slope in the pressure, where 1 Å³ is 6.24 meV/GPa. It's the crystal's change of volume at a fixed number of sites. An atom's listed neighbours are only its nearest, and may leave out bonds that are over about a tenth longer. So these volumes and the series leave out the new site that a vacancy's atom may take elsewhere, which its formation volume and enthalpy would include. The barrier is the saddle's energy over the lowest form's, which needn't lie beside it, and leaves out the defect's formation. The migration dipole is the saddle's less the mean over the lowest form's orientations, and a positive migration volume means that pressure raises the barrier. Under biaxial strain the crystal is a film on the named plane with a free face, and under uniaxial stress a bar along the named direction with free sides, both by linear elasticity. Slopes are for the printed orientation under each equivalent plane or direction. The series takes at each sign the one that lowers the energy most, as if the defect could turn, and does so for the form and the saddle separately, so it gives the easiest copy of this hop, which needn't be enough for long-range travel. The barrier's slopes hold only while a strain splits the lowest form's orientations by less than kT.", "notes": ["In this host even 6×6×6 k-points leave a solute's relaxation volume somewhat uncertain. ", "Another form lay within 0.15 eV of the lowest, and could fall below it under strain.", "In PBEsol the search for lower electronic states lowered the saddle by 0.02 eV, and the values are for that lower state."], "host_crystal": {"space_group": "Fm-3m", "a_b_c_Å": {"PBEsol": [4.054, 4.054, 4.054], "r²SCAN": [4.105, 4.105, 4.105], "RPBE": [4.211, 4.211, 4.211]}, "volume_per_atom_Å3": {"PBEsol": 16.65, "r²SCAN": 17.29, "RPBE": 18.67}, "bulk_modulus_GPa": {"PBEsol": 119, "r²SCAN": 103, "RPBE": 74}, "elastic_constants_in_PBEsol_GPa": {"C11": 144, "C12": 106, "C44": 53}}, "lowest_form": {"structure_in_PBEsol": {"point_group_within_0.04_Å": "4mm", "in_words": "One Nb has 12 Ag at 2.86 Å, and lies on a site of Ag, which in the perfect crystal has 12 neighbours at a mean 2.87 Å. A site of Ag, which in the perfect crystal has 12 neighbours at a mean 2.87 Å, is empty, with 12 Ag at 2.83 Å from its middle.", "nearest_atoms_Å": ["Nb 2.02 0.00 0.00", "Ag -0.02 1.99 0.00", "Ag -0.02 0.00 1.99", "Ag -2.02 2.00 2.00", "Ag -0.02 -1.99 0.00", "Ag -0.02 0.00 -1.99", "Ag -2.02 -2.00 2.00", "Ag -2.02 2.00 -2.00", "Ag -2.02 -2.00 -2.00", "Ag -4.03 2.00 0.00", "Ag -4.03 0.00 2.00", "Ag -4.03 -2.00 0.00", "Ag -4.03 0.00 -2.00", "Ag 2.02 2.02 2.02", "Ag 2.02 -2.02 2.02", "Ag 2.02 2.02 -2.02", "Ag 2.02 -2.02 -2.02", "Ag 4.05 2.02 0.00", "Ag 4.05 0.00 2.02", "Ag 4.05 -2.02 0.00"]}, "change_in_the_cell's_moment_μB": {"PBEsol": 0.0, "r²SCAN": 2.8, "RPBE": 2.5}, "guest's_moment_μB": {"PBEsol": 0.0, "r²SCAN": 1.8, "RPBE": 1.6}, "Bader_charges_and_volumes_in_PBEsol": "Nb +1.10 e and 15.2 Å³", "elastic_dipole_eV": {"PBEsol": [-2.9, -3.1, -3.1, 0.0, 0.0, 0.0], "r²SCAN": [-1.9, -1.9, -1.9, 0.0, 0.0, 0.0], "RPBE": [-1.6, -1.5, -1.5, 0.0, 0.0, 0.0]}, "relaxation_volume_Å3": {"PBEsol": -4.1, "r²SCAN": -2.9, "RPBE": -3.3}}, "saddle": {"structure_in_PBEsol": {"point_group_within_0.04_Å": "mmm", "in_words": "One Nb lies between the sites, with 4 Ag at 2.68 Å. A site of Ag, which in the perfect crystal has 12 neighbours at a mean 2.87 Å, is empty, with 7 Ag at 2.73 to 2.81 Å and 4 Ag at 3.04 Å from its middle. A second has the same distances. The largest moments, in μB, are 1.25 on Nb.", "nearest_atoms_Å": ["Nb 0.00 0.00 0.00", "Ag -1.05 -1.05 2.23", "Ag 1.05 1.05 2.23", "Ag -1.05 -1.05 -2.23", "Ag 1.05 1.05 -2.23", "Ag -2.91 -0.94 0.00", "Ag 0.94 2.91 0.00", "Ag 2.91 0.94 0.00", "Ag -0.94 -2.91 0.00", "Ag -2.98 2.98 0.00", "Ag 2.98 -2.98 0.00", "Ag -2.98 0.99 2.01", "Ag -0.99 2.98 2.01", "Ag 2.98 -0.99 2.01", "Ag 0.99 -2.98 2.01", "Ag -2.98 0.99 -2.01", "Ag -0.99 2.98 -2.01", "Ag 2.98 -0.99 -2.01", "Ag 0.99 -2.98 -2.01"]}, "change_in_the_cell's_moment_μB": {"PBEsol": 1.7, "r²SCAN": 2.8, "RPBE": 2.7}, "guest's_moment_μB": {"PBEsol": 1.2, "r²SCAN": 2.2, "RPBE": 2.1}, "Bader_charges_and_volumes_in_PBEsol": "Nb +1.06 e and 18.7 Å³", "elastic_dipole_eV": {"PBEsol": [-4.2, -4.2, 3.3, 0.0, 0.0, 1.2], "r²SCAN": [-2.7, -2.7, 3.4, 0.0, 0.0, 1.8], "RPBE": [-2.6, -2.6, 3.0, 0.0, 0.0, 1.1]}, "relaxation_volume_Å3": {"PBEsol": -2.3, "r²SCAN": -1.1, "RPBE": -1.6}}, "hop": {"largest_moves_between_its_ends": "Nb by (-1.9, 1.9, 0.0) Å", "barrier_eV": {"PBEsol": 1.1, "r²SCAN": 0.86, "RPBE": 0.91}, "migration_dipole_eV": {"PBEsol": [-1.2, -1.2, 6.3, 0.0, 0.0, 1.2], "r²SCAN": [-0.9, -0.9, 5.3, 0.0, 0.0, 1.8], "RPBE": [-1.1, -1.1, 4.5, 0.0, 0.0, 1.1]}, "migration_volume_Å3": {"PBEsol": 1.8, "r²SCAN": 1.9, "RPBE": 1.7}, "slopes_of_the_barrier": {"meV_per_%_of_biaxial_strain": {"(1 1 1), (1 1 -1)": {"PBEsol": 0, "r²SCAN": 10, "RPBE": 5}, "(1 -1 -1), (1 -1 1)": {"PBEsol": -30, "r²SCAN": -36, "RPBE": -23}}, "meV_per_%_of_strain_under_uniaxial_stress": {"[1 0 0], [0 1 0]": {"PBEsol": 34, "r²SCAN": 28, "RPBE": 26}, "[0 0 1]": {"PBEsol": -73, "r²SCAN": -61, "RPBE": -55}}}, "classical_rates_with_an_assumed_prefactor_of_1e13_per_s": {"at_400_°C": {"log10_of_hops_per_s": {"PBEsol": 4.8, "r²SCAN": 6.6, "RPBE": 6.2}, "factor_at_1_GPa_of_pressure": {"PBEsol": 0.83, "r²SCAN": 0.82, "RPBE": 0.84}, "range_of_the_methods_in_decades": 1.8}}}, "agreement_of_the_methods": "Each of the defect's volumes and slopes has 3 methods. Of the 7 that aren't close to zero, they agree on every sign, and their range is a median 28% of the largest size.", "series_in_PBEsol": {"hydrostatic_pressure": {"volume_change_%": [-1.5, 0.0, 1.5], "pressure_GPa": [1.87, 0.0, -1.7], "lowest_form": {"mean_distance_from_Nb_to_its_12_nearest_Ag_Å": [2.846, 2.859, 2.872], "mean_distance_from_an_empty_site_of_Ag_to_its_neighbours_Å": [2.812, 2.829, 2.845]}, "saddle": {"mean_distance_from_Nb_to_its_4_nearest_Ag_Å": [2.665, 2.679, 2.693], "mean_distance_from_an_empty_site_of_Ag_to_its_neighbours_less_any_that_has_left_its_site_Å": [2.859, 2.874, 2.89]}, "barrier_eV": [1.118, 1.098, 1.079]}, "biaxial_strain_on_(1 1 1)_unless_another_is_named": {"strain_%": [-2.0, -1.0, 0.0, 1.0, 2.0], "stress_GPa": [-4.72, -2.18, 0.0, 1.84, 3.35], "volume_change_per_unit_strain": 1.12, "lowest_form": {"mean_distance_from_Nb_to_its_12_nearest_Ag_Å": [2.84, 2.849, 2.859, 2.868, 2.877], "mean_distance_from_an_empty_site_of_Ag_to_its_neighbours_Å": [2.802, 2.816, 2.829, 2.841, 2.855]}, "saddle": {"plane": ["(1 1 1)", "(1 1 1)", null, "(1 -1 -1)", "(1 -1 -1)"], "mean_distance_from_Nb_to_its_4_nearest_Ag_Å": [2.666, 2.673, 2.679, 2.693, 2.708], "mean_distance_from_an_empty_site_of_Ag_to_its_neighbours_less_any_that_has_left_its_site_Å": [2.853, 2.864, 2.874, 2.888, 2.901]}, "barrier_eV": [1.113, 1.102, 1.098, 1.066, 1.035]}, "uniaxial_stress_along_[1 0 0]_unless_another_is_named": {"strain_%": [-1.0, 0.0, 1.0], "stress_GPa": [-0.51, 0.0, 0.56], "volume_change_per_unit_strain": 0.15, "lowest_form": {"direction": ["[0 1 0]", null, "[1 0 0]"], "mean_distance_from_Nb_to_its_12_nearest_Ag_Å": [2.858, 2.859, 2.861], "mean_distance_from_an_empty_site_of_Ag_to_its_neighbours_Å": [2.827, 2.829, 2.831]}, "saddle": {"direction": ["[1 0 0]", null, "[0 0 1]"], "mean_distance_from_Nb_to_its_4_nearest_Ag_Å": [2.68, 2.679, 2.687], "mean_distance_from_an_empty_site_of_Ag_to_its_neighbours_less_any_that_has_left_its_site_Å": [2.873, 2.874, 2.876]}, "barrier_eV": [1.066, 1.098, 1.028]}}, "run_times": ["PBEsol relaxation and search for lower states of the perfect supercell, in the DFT code (108 atoms): 141 s on 16 vCPUs (AMD EPYC).", "PBEsol relaxation and search for lower states, in the DFT code (107 atoms): 722 s on 16 vCPUs (AMD EPYC 9755).", "PBEsol relaxations and searches for lower states under strain of the perfect supercell, in the DFT code, 6 runs (108 atoms): 252 to 901 s each on 16 vCPUs (AMD EPYC).", "PBEsol relaxations and searches for lower states under strain, in the DFT code, 2 runs (107 atoms): 2,095 to 3,011 s each on 16 vCPUs (AMD EPYC, Intel Xeon).", "PBEsol relaxations and searches for lower states under strain, in the DFT code, in which at least one calculation stopped for want of memory (107 atoms): 256 s on 16 vCPUs (AMD EPYC).", "PBEsol relaxations and searches for lower states under strain, in the DFT code (107 atoms): 8,277 s on 32 vCPUs (Intel Xeon).", "PBEsol saddle search, in the DFT code (107 atoms): 921 s on 16 vCPUs (AMD EPYC).", "PBEsol saddle search and search for lower states, in the DFT code (107 atoms): 1,041 s on 16 vCPUs (AMD EPYC).", "PBEsol saddle searches and searches for lower states under strain, in the DFT code, 3 runs (107 atoms): 1,362 to 4,969 s each on 32 vCPUs (Intel Xeon).", "r²SCAN relaxation and search for lower states of the perfect supercell, in the DFT code (108 atoms): 236 s on 16 vCPUs (AMD EPYC).", "r²SCAN relaxation and search for lower states, in the DFT code (107 atoms): 2,401 s on 16 vCPUs (AMD EPYC 9755).", "r²SCAN saddle search and search for lower states, in the DFT code (107 atoms): 1,358 s on 32 vCPUs (Intel Xeon).", "RPBE relaxation and search for lower states of the perfect supercell, in the DFT code (108 atoms): 69 s on 16 vCPUs (AMD EPYC).", "RPBE relaxation and search for lower states, in the DFT code (107 atoms): 1,660 s on 16 vCPUs (Intel Xeon).", "RPBE saddle search and search for lower states, in the DFT code (107 atoms): 179 s on 32 vCPUs (Intel Xeon)."]}